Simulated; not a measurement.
{"guest": "W", "face": "NiAl(110)", "about": "W in place of Ni, from the face inwards. That bears on whether it gathers at the face of a growing film of NiAl, or is buried in it. The face was cut from the crystal with a = 2.88 Å, with Al and Ni outermost.", "method": "Plane-wave PAW DFT in VASP 6.6.1, with its usual datasets at 450 eV. rev-vdW-DF2 made the structures, from the proposals of the learned potential PET-MAD. RPBE, BEEF-vdW and r²SCAN+rVV10 are single points on those, with all lengths scaled to each one's own lattice. The face is an ideal one, in a small cell with no other defect, and energies are electronic unless they say otherwise. The slab is Al36Ni36, 10.3 Å thick with its lowest 24 atoms held, in a cell of 0.70 nm² by 23.7 Å. Its k-mesh is 3×3 for structures and 4×4 shifted for energies, which are extrapolated from a Gaussian smearing of 0.2 eV, and have a dipole correction. The slab's runs have no spin, and each state was tested for a magnet from one start in rev-vdW-DF2. Against rev-vdW-DF2's, lengths are +1.3% in RPBE, +0.7% in BEEF-vdW, -0.7% in r²SCAN+rVV10. The guest is counted from solid W, and the atom that it replaces from ferromagnetic solid Ni, which needn't be in equilibrium with this compound.", "search": "One Ni atom was replaced in each of 3 of its planes. At each site, PET-MAD relaxed 32 starts up to 1.5 Å off the site, and DFT the lowest one or two that stayed within 2.4 Å of it and left the other atoms on theirs. Any structure in which whole planes of the film had slid was set aside, even if lower, since these values are for the unfaulted film. The guest may be lower between the atoms, on top of the face, or where a neighbour has filled the site, none of which is sought here, and nor is any barrier.", "known_errors": ["Our check against measurements, mostly quoted ones, had only lone atoms in pure metals, with no halogen and only two on a lattice site. It added the interstitials' zero-point energies. For the deepest H's energy against the enthalpy of solution in the bulk, in 14 cases (H), rev-vdW-DF2 was off by a mean 0.11 eV (24% of their mean size), and by 21% in the changes between them, which met our mark. The first figure is 42% in RPBE, 52% in BEEF-vdW and 23% in r²SCAN+rVV10. For the face's state against the deepest, beside the enthalpy of segregation, in 15 cases (C, S, Si and H), rev-vdW-DF2 was off by a mean 0.29 eV (23% of their mean size), and by 56% in the changes between them, which missed our mark. The first figure is 25% in RPBE, 25% in BEEF-vdW and 30% in r²SCAN+rVV10. Those on a lattice site were off by 0.70 eV (50%) and 0.75 eV (79%), against measurements that we had marked beforehand as weak.", "In random samples, the differences between a case's states and tops moved by a mean 0.01 eV (1% of their mean size) and at most 0.10 eV, in 174 cases, with two more k-points each way in rev-vdW-DF2. Lone atoms' formation energies then moved by a mean 0.01 eV (1% of their mean size) and at most 0.14 eV, in 171 cases. The Bader charges' grid wasn't tested.", "Our DFT code, a second code with its own datasets, differed on the energies between states and tops by a mean 0.02 eV (1% of their mean size) and at most 0.14 eV, in 122 cases, and in r²SCAN+rVV10 by a mean 0.02 eV (1% of their mean size) and at most 0.15 eV, in 122 cases. It didn't repeat the formation energies.", "On lattice sites, a larger slab moved those differences in rev-vdW-DF2 by a mean 0.11 eV (13% of their mean size) and at most 0.53 eV, in 18 cases, and the formation energies by a mean 0.09 eV (5% of their mean size) and at most 0.59 eV, in 20 cases.", "Between the atoms, a larger slab moved those differences in rev-vdW-DF2 by a mean 0.08 eV (4% of their mean size) and at most 0.37 eV, in 9 cases, and the formation energies by a mean 0.05 eV (4% of their mean size) and at most 0.20 eV, in 9 cases.", "With three times the starts, on the same potential, 1 of 119 states and 1 of 15 tops were new or over 0.05 eV lower."], "sites": [{"site_under_the_outermost_atoms_Å": 0.2, "the_guest_lies": "in the site", "formation_energy_eV": {"rev-vdW-DF2": 2.51, "RPBE": 2.4, "BEEF-vdW": 2.48, "r²SCAN+rVV10": 2.6, "range": "0.20 eV, 8% of their mean size", "signs": "agree"}, "energy_over_that_at_4.2_Å_eV": {"rev-vdW-DF2": 0.07, "RPBE": 0.07, "BEEF-vdW": 0.1, "r²SCAN+rVV10": 0.01, "range": "0.09 eV, of values near zero", "signs": "too near zero to tell"}, "in_rev-vdW-DF2": {"move_off_the_site_Å": 0.22, "height_over_the_clean_face's_outermost_atoms_Å": 0.02, "nearest_neighbours_Å": {"Al": [2.59, 2.59, 2.6, 2.6, 2.6, 2.6], "Ni": [2.86, 2.86, 2.95, 2.95]}, "bader_charge_e": -1.89, "largest_move_of_a_film_atom_Å": 0.13, "it_and_its_neighbours_Å": "W 0.00 0.00 0.02; Al -1.48 -2.12 0.08; Al 1.49 2.12 0.08; Al 2.50 -0.69 0.08; Al -2.50 0.69 0.08; Al -0.48 1.36 -2.14; Al 0.48 -1.36 -2.14; Ni -0.96 2.69 -0.15; Ni 0.96 -2.69 -0.15; Ni 1.92 0.68 -2.11; Ni -1.92 -0.68 -2.11"}}, {"site_under_the_outermost_atoms_Å": 2.1, "the_guest_lies": "in the site", "formation_energy_eV": {"rev-vdW-DF2": 2.65, "RPBE": 2.57, "BEEF-vdW": 2.61, "r²SCAN+rVV10": 2.85, "range": "0.28 eV, 10% of their mean size", "signs": "agree"}, "energy_over_that_at_4.2_Å_eV": {"rev-vdW-DF2": 0.22, "RPBE": 0.24, "BEEF-vdW": 0.23, "r²SCAN+rVV10": 0.26, "range": "0.04 eV, 17% of their mean size", "signs": "agree"}, "in_rev-vdW-DF2": {"move_off_the_site_Å": 0.17, "height_over_the_clean_face's_outermost_atoms_Å": -1.98, "nearest_neighbours_Å": {"Al": [2.58, 2.58, 2.58, 2.58, 2.63, 2.63, 2.66, 2.66], "Ni": [2.72, 2.72, 2.92, 2.92, 2.97, 2.97]}, "bader_charge_e": -2.2, "largest_move_of_a_film_atom_Å": 0.21, "it_and_its_neighbours_Å": "W 0.00 0.00 -1.98; Al 1.47 2.11 -2.12; Al -1.47 -2.11 -2.12; Al 2.48 -0.71 -2.11; Al -2.48 0.71 -2.11; Al -0.48 1.38 -4.16; Al 0.48 -1.38 -4.16; Al -0.53 1.46 0.18; Al 0.52 -1.46 0.18; Ni 1.91 0.68 -0.16; Ni -1.91 -0.68 -0.16; Ni 0.97 -2.75 -2.11; Ni -0.97 2.75 -2.11; Ni 1.92 0.67 -4.14; Ni -1.93 -0.67 -4.14"}}, {"site_under_the_outermost_atoms_Å": 4.2, "the_guest_lies": "in the site", "formation_energy_eV": {"rev-vdW-DF2": 2.43, "RPBE": 2.33, "BEEF-vdW": 2.39, "r²SCAN+rVV10": 2.59, "range": "0.26 eV, 11% of their mean size", "signs": "agree"}, "in_rev-vdW-DF2": {"move_off_the_site_Å": 0.05, "height_over_the_clean_face's_outermost_atoms_Å": -4.1, "nearest_neighbours_Å": {"Al": [2.56, 2.56, 2.56, 2.56, 2.58, 2.58, 2.59, 2.59], "Ni": [2.88, 2.88, 2.92, 2.92, 2.92, 2.92]}, "bader_charge_e": -2.67, "largest_move_of_a_film_atom_Å": 0.14, "it_and_its_neighbours_Å": "W 0.00 0.00 -4.10; Al -1.47 -2.10 -4.13; Al 1.47 2.10 -4.13; Al 2.46 -0.70 -4.14; Al -2.46 0.70 -4.14; Al 0.49 -1.40 -1.99; Al -0.49 1.40 -1.99; Al 0.50 -1.40 -6.22; Al -0.50 1.40 -6.22; Ni 1.92 0.67 -2.07; Ni -1.92 -0.67 -2.07; Ni 1.92 0.68 -6.19; Ni -1.92 -0.68 -6.19; Ni -0.98 2.75 -4.11; Ni 0.98 -2.75 -4.11"}}], "run_times": ["rev-vdW-DF2 single points on a crystal at several volumes in VASP, 3 runs (1 to 2 atoms): 356 to 403 s each on 16 vCPUs (AMD EPYC).", "RPBE single points on a crystal at several volumes in VASP, 3 runs (1 to 2 atoms): 21 to 41 s each on 16 vCPUs (AMD EPYC).", "BEEF-vdW single points on a crystal at several volumes in VASP, 3 runs (1 to 2 atoms): 228 to 385 s each on 16 vCPUs (AMD EPYC, Intel Xeon).", "r²SCAN+rVV10 single points on a crystal at several volumes in VASP, 3 runs (1 to 2 atoms): 86 to 106 s each on 16 vCPUs (AMD EPYC).", "a search with the learned potential PET-MAD, 4 runs (72 atoms): 31 to 59 s each on 16 vCPUs (AMD EPYC, Intel Xeon).", "rev-vdW-DF2 relaxation of a slab in VASP, with the learned potential PET-MAD choosing the steps, 5 runs (72 atoms): 640 to 920 s each on 16 vCPUs (AMD EPYC, Intel Xeon).", "rev-vdW-DF2 single point on a slab in VASP, with Bader's charges by critic2, 4 runs (72 atoms): 416 to 559 s each on 16 vCPUs (AMD EPYC, Intel Xeon).", "RPBE, BEEF-vdW and r²SCAN+rVV10 single points on a slab in VASP, 4 runs (72 atoms): 2,083 to 3,285 s each on 16 vCPUs (AMD EPYC).", "rev-vdW-DF2 test for spin in VASP, 4 runs (72 atoms): 1,270 to 2,406 s each on 16 vCPUs (AMD EPYC)."]}